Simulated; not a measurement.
{"formula": "C3H9F5OSiTe", "space_group": "P2_1/c", "property": "relaxed structure and formation energy", "method": {"name": "r²SCAN+rVV10", "program": "dft", "known_error": "On molecular and organic crystals with hydrogen in our tests, none with a Hubbard U, it put 14 formation energies 0.1 eV per atom below their measured enthalpies, and made volumes 5% too small, on average. Its competing phases and elements may have used any of our builds. Put on one zero, their energies agreed within 0.13 meV per atom in nine of ten, but about one magnetic run in fifty ended in another state."}, "notes": ["The values with spin–orbit coupling rest on a further run, with no atom moved. All the others leave it out.", "The hull is built from a list of measured and predicted phases of these elements, in the same method. Most of those were relaxed by a learned potential and then loosely by DFT, which in a few left the potential's cell as it was.", "The formation energy leaves out zero-point energy, which matters with so much hydrogen.", "The cohesive energy is relative to free atoms, and not to free molecules.", "An organic compound can lie far above the hull and still keep, since its bonds change only over high barriers.", "The groups are judged by their atoms' distances, and leave out bonds to metals.", "A label such as H1 counts that element's sites, in the structure's order.", "Our list of phases has no other structure of this formula, so none was compared.", "In a crystal of molecules, the gap in r²SCAN+rVV10 was typically 35 to 45% narrower than by G₀W₀ in our tests."], "structure": {"cell": {"a": 6.02, "b": 18.742, "c": 8.058, "beta": 107.11}, "sites": [["H", "4e", 0.0038, -0.0126, 0.1594], ["H", "4e", 0.0964, 0.6875, 0.123], ["H", "4e", 0.1306, 0.237, 0.3334], ["H", "4e", 0.1157, 0.7133, 0.3376], ["H", "4e", 0.1555, 0.5283, 0.2138], ["H", "4e", 0.2115, 0.5515, 0.435], ["H", "4e", 0.2025, 0.1413, -0.0337], ["H", "4e", 0.4004, 0.0747, 0.0728], ["H", "4e", 0.4474, 0.1651, 0.1394], ["Si", "4e", 0.1395, 0.1107, 0.2441], ["C", "4e", -0.0035, 0.6948, 0.2149], ["C", "4e", 0.0747, 0.5373, 0.3169], ["C", "4e", 0.3149, 0.124, 0.0925], ["O", "4e", 0.325, 0.0798, 0.4362], ["Te", "4e", 0.4685, 0.6242, 0.8785], ["F", "4e", 0.213, 0.5872, 0.9324], ["F", "4e", 0.2603, 0.6647, 0.6848], ["F", "4e", 0.2979, 0.1678, 0.6919], ["F", "4e", 0.4423, 0.7064, 1.0007], ["F", "4e", 0.4719, 0.5461, 0.7389]], "relaxed_in": "r²SCAN+rVV10", "before_relaxation": {"source": "a measured one from the Crystallography Open Database", "space_group": "P2_1/c", "cell": {"a": 6.237, "b": 19.345, "c": 8.165, "beta": 108.02}, "sites": [["H", "4e", 0.001, 0.0001, 0.176], ["H", "4e", 0.084, 0.6903, 0.139], ["H", "4e", 0.086, 0.234, 0.31], ["H", "4e", 0.127, 0.7065, 0.336], ["H", "4e", 0.145, 0.5341, 0.227], ["H", "4e", 0.187, 0.5487, 0.419], ["H", "4e", 0.209, 0.133, 0.008], ["H", "4e", 0.371, 0.0865, 0.1], ["H", "4e", 0.401, 0.162, 0.147], ["Si", "4e", 0.1247, 0.1128, 0.2523], ["C", "4e", 0.0132, 0.6939, 0.2184], ["C", "4e", 0.0748, 0.54, 0.3072], ["C", "4e", 0.2972, 0.124, 0.1081], ["O", "4e", 0.3014, 0.0864, 0.4473], ["Te", "4e", 0.4831, 0.6253, 0.8744], ["F", "4e", 0.2541, 0.5889, 0.9419], ["F", "4e", 0.2656, 0.6609, 0.6893], ["F", "4e", 0.3116, 0.1666, 0.7106], ["F", "4e", 0.4648, 0.7052, 0.9906], ["F", "4e", 0.4775, 0.5488, 0.7417]]}}, "values": {"formation_energy_eV_per_atom": -0.957, "energy_above_hull_meV_per_atom": 339, "cohesive_energy_eV_per_atom": 3.9, "band_gap_eV": 3.25, "gap_is_direct": true, "least_direct_gap_eV": 3.25, "density_g_per_cm3": 2.38, "volume_Å3_per_atom": 10.86, "magnetic_order": "none", "formation_energy_with_spin_orbit_eV_per_atom": -0.954, "band_gap_with_spin_orbit_eV": 3.26, "least_direct_gap_with_spin_orbit_eV": 3.26, "covalent_groups_of_non_metals_per_formula_unit": {"C3H9F5OSiTe": 1}, "dimensions_of_bonding": 0, "is_polar": false, "nearest_neighbours_Å": {"H–C": 1.09, "Si–O": 1.72, "O–Te": 1.84, "Te–F": 1.85}, "neighbours": {"H1, H2, H3, H4, H5, H6, H7, H8 and H9": "1 C at 1.09 Å", "Si": "1 O at 1.72 Å and 3 C at 1.85 Å [SiOC₃ tetrahedron, angles 102 to 114°]", "C1, C2 and C3": "3 H at 1.09 Å and 1 Si at 1.85 Å", "O": "1 Si at 1.72 Å and 1 Te at 1.84 Å (Si–O–Te 133°)", "Te": "1 O at 1.84 Å and 5 F (4 at 1.85 and 1 at 1.86 Å) [TeOF₅ octahedron, angles 86 to 95°]", "F1, F2, F3, F4 and F5": "1 Te at 1.85 to 1.86 Å"}, "lowest_mixture_of_other_formulas": [{"formula": "CH4", "space_group": "I-43m", "share_of_atoms": 0.375, "formation_energy_eV_per_atom": -0.258, "structure_is_from": "the Materials Project"}, {"formula": "(H3O)2SiF6", "space_group": "P321", "share_of_atoms": 0.375, "formation_energy_eV_per_atom": -2.066, "structure_is_from": "our own calculations"}, {"formula": "SiF4", "space_group": "I-43m", "share_of_atoms": 0.125, "formation_energy_eV_per_atom": -3.401, "structure_is_from": "the Materials Project"}, {"formula": "C", "share_of_atoms": 0.075}, {"formula": "Te", "share_of_atoms": 0.05}], "energy_above_that_mixture_meV_per_atom": 339}, "measured": ["The calculation began from the structure of COD 7122012 (Ellwanger et al., Chemical Communications, 2018, doi:10.1039/c8cc05233f).", "Measured: volume 11.71 Å³/atom (100 K, diffraction)."], "notes_on_the_results": {"notes": ["DFT reaches this structure both by itself and after a learned potential has taken the relaxation's first steps. No distortion of lower symmetry was looked for, except any that an order of spins or orbitals brings, so the crystal may be unstable against one.", "Its volume ends 7% smaller than in the measured structure from which it began. The calculation leaves out thermal and zero-point expansion.", "Through its 3 C and 1 O, Si shares a corner with 1 Te. Through its 1 O and 5 F, Te shares a corner with 1 Si.", "The strongest bonds, judged by their lengths, form separate H₉SiC₃OTeF₅ groups, and the shortest contact between those is H–H at 2.40 Å. Between atoms other than H it is O–F at 3.12 Å.", "The formation energy is relative to H₂ molecules, diamond Si, graphite, O₂ molecules, trigonal Te and F₂ molecules.", "No moments survive from a start with parallel spins.", "The band gap is direct, at Γ. The valence bands are as high at the zone-boundary point k = (0, 0, 0.5), to within 0.01 eV. Here k is in the reciprocal axes of the conventional cell."]}, "run_times": {"relaxation_and_ground_state": ["The learned potential PET-MAD, first guess at the structure, which DFT may not use (80 atoms): 57 s on 4 vCPUs (Intel Xeon).", "r²SCAN+rVV10 single point, 3 runs (80 atoms, 10 k-points): from 14 s to 29 s (spin-polarised) on 16 vCPUs (Intel Xeon), summing to 66 s.", "r²SCAN+rVV10 relaxation, 3 runs (80 atoms): from 33 s (10 k-points, 9 steps) to 43 s (10 k-points, 11 steps) on 16 vCPUs (Intel Xeon), summing to 2.0 min.", "r²SCAN+rVV10 single point with band energies, 2 runs (80 atoms, 12 k-points): 32 s (bands at 20 k-points) and 72 s (bands at 42 k-points) on 16 vCPUs (Intel Xeon).", "r²SCAN+rVV10+SOC single point with band energies (80 atoms, 10 k-points, bands at 13 k-points): 80 s on 16 vCPUs (Intel Xeon).", "Together these used 1.7 vCPU-hours."]}}